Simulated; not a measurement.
{"formula": "CuAgIn", "space_group": "Pnma", "property": "relaxed structure and formation energy", "method": {"name": "r²SCAN", "program": "dft", "known_error": "On alloys and other crystals with few anions or none in our tests, it missed measured formation enthalpies by 0.05 eV per atom and volumes by 1.5% on average. Its competing phases and elements may have used any of our builds. Put on one zero, their energies agreed within 0.13 meV per atom in nine of ten, but about one magnetic run in fifty ended in another state."}, "notes": ["The hull is built from a list of measured and predicted phases of these elements, in the same method. Most of those were relaxed by a learned potential and then loosely by DFT, which in a few left the potential's cell as it was.", "In our tests the cohesive energies of 22 transition metals missed by 0.4 eV per atom on average, and a compound carries its elements' errors in proportion.", "The states at the Fermi level are averaged over about 0.1 eV.", "The formation energy is relative to fcc Cu, fcc Ag and tetragonal In.", "Our list of phases has no other structure of this formula, so none was compared."], "structure": {"cell": {"a": 5.596, "b": 4.406, "c": 8.225}, "sites": [["Cu", "4c", 0.2192, 0.25, 0.1128], ["Ag", "4c", 0.0307, 0.25, 0.7763], ["In", "4c", 0.2089, 0.25, 0.4345]], "relaxed_in": "r²SCAN", "before_relaxation": {"source": "a calculated one from the Open Quantum Materials Database", "space_group": "Pnma", "cell": {"a": 5.664, "b": 4.498, "c": 8.194}, "sites": [["Cu", "4c", 0.2111, 0.25, 0.0994], ["Ag", "4c", 0.0236, 0.25, 0.772], ["In", "4c", 0.2058, 0.25, 0.4269]]}}, "values": {"formation_energy_eV_per_atom": 0.021, "energy_above_hull_meV_per_atom": 72, "cohesive_energy_eV_per_atom": 3.03, "band_gap_eV": 0.0, "states_at_fermi_level_per_eV_per_atom": 0.22, "unenhanced_sommerfeld_coefficient_mJ_per_K2_per_mol_of_atoms": 0.53, "density_g_per_cm3": 9.37, "volume_Å3_per_atom": 16.9, "magnetic_order": "none", "dimensions_of_bonding": 3, "is_polar": false, "nearest_neighbours_Å": {"Cu–In": 2.65, "Cu–Ag": 2.76}, "neighbours": {"Cu": "5 In at 2.65 to 2.88 Å and 5 Ag (2 at 2.76, 2 at 2.94 and 1 at 2.96 Å)", "Ag": "5 Cu (2 at 2.76, 2 at 2.94 and 1 at 2.96 Å), 2 Ag at 2.83 Å and 6 In (2 at 2.94, 2 at 2.98 and 2 at 3.11 Å)", "In": "5 Cu at 2.65 to 2.88 Å and 6 Ag (2 at 2.94, 2 at 2.98 and 2 at 3.11 Å)"}, "shortest_distances_of_other_pairs_Å": {"In–In": 3.39, "Cu–Cu": 3.59}, "lowest_mixture_of_other_formulas": [{"formula": "Cu10In7", "space_group": "C2/m", "share_of_atoms": 0.497, "formation_energy_eV_per_atom": -0.051, "structure_is_from": "the Materials Project"}, {"formula": "Ag3In", "space_group": "Pmmn", "share_of_atoms": 0.444, "formation_energy_eV_per_atom": -0.054, "structure_is_by_analogy": true}, {"formula": "Cu7In3", "space_group": "P-1", "share_of_atoms": 0.059, "formation_energy_eV_per_atom": -0.038, "structure_is_from": "the Materials Project"}], "energy_above_that_mixture_meV_per_atom": 72}, "notes_on_the_results": {"notes": ["DFT reaches this structure both by itself and after a learned potential has taken the relaxation's first steps. No distortion of lower symmetry was looked for, except any that an order of spins or orbitals brings, so the crystal may be unstable against one.", "No lower state came from starting with parallel spins."]}, "run_times": {"relaxation_and_ground_state": ["The learned potential PET-MAD, first guess at the structure, which DFT may not use (12 atoms): 16 s on 4 vCPUs (AMD EPYC).", "r²SCAN single point, 5 runs (12 atoms): from 24 s (180 k-points, light settings) to 45 s (180 k-points, spin-polarised, light settings) on 4 vCPUs (Intel Xeon), summing to 2.9 min.", "r²SCAN single point (12 atoms, 450 k-points): 14 s on 16 vCPUs (Intel Xeon).", "r²SCAN relaxation, 2 runs (12 atoms): 11 s (180 k-points, 10 steps) and 31 s (450 k-points, 6 steps) on 16 vCPUs.", "r²SCAN relaxation (12 atoms, 72 k-points, 4 steps): 26 s on 4 vCPUs (Intel Xeon).", "r²SCAN single point with band energies (12 atoms, 224 k-points, bands at 212 k-points): 26 s on 16 vCPUs (Intel Xeon).", "Together these used 36 vCPU-minutes."]}}